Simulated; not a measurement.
{"formula": "NaPbSI", "space_group": "R3m", "property": "relaxed structure and formation energy", "method": {"name": "r²SCAN+rVV10", "program": "dft"}, "notes": ["A learned potential took the relaxation's first steps, and DFT finished it. No distortion of lower symmetry was looked for, except any that an order of spins or orbitals brings, so the crystal may be unstable against one.", "The values with spin–orbit coupling rest on a further run, with no atom moved. All the others leave it out. In our tests on four compounds of Pb, formation energies lay 0.12 eV per atom below measured enthalpies on average without the coupling, and 0.03 below with it.", "The hull is built from a list of measured and predicted phases of these elements, in the same method. Most of those were relaxed by a learned potential and then loosely by DFT, which in a few left the potential's cell as it was.", "Without spin–orbit coupling, which lowers free atoms of Tl, Pb, Bi and Po, the cohesive energy is too high.", "Our list of phases has no other structure of this formula, so none was compared.", "Without spin–orbit coupling, the gap in r²SCAN+rVV10 of a halide of Tl or Pb is typically about 10% too narrow.", "With spin–orbit coupling a gap in r²SCAN+rVV10 is usually too narrow, so it needn't be nearer the real one than the gap without."], "values": {"formation_energy_eV_per_atom": -1.024, "energy_above_hull_meV_per_atom": 48, "cohesive_energy_eV_per_atom": 3.22, "band_gap_eV": 2.55, "gap_is_direct": false, "least_direct_gap_eV": 2.74, "density_g_per_cm3": 5.53, "volume_Å3_per_atom": 29.23, "magnetic_order": "none", "formation_energy_with_spin_orbit_eV_per_atom": -0.959, "band_gap_with_spin_orbit_eV": 2.03, "least_direct_gap_with_spin_orbit_eV": 2.08, "dimensions_of_bonding": 3, "is_polar": true, "nearest_neighbours_Å": {"Pb–S": 2.85, "Na–S": 2.94, "Na–I": 3.17}, "neighbours": {"Na": "3 S at 2.94 Å and 3 I at 3.17 Å [NaS₃I₃ octahedron, angles 84 to 93°]", "Pb": "3 S at 2.85 Å and 3 I at 3.43 Å [PbS₃I₃ octahedron, angles 77 to 97°]", "S": "3 Pb at 2.85 Å and 3 Na at 2.94 Å", "I": "3 Na at 3.17 Å and 3 Pb at 3.43 Å"}, "shortest_distances_of_other_pairs_Å": {"Na–Pb": 3.92}, "lowest_mixture_of_other_formulas": [{"formula": "NaI", "space_group": "Fm-3m", "share_of_atoms": 0.5, "formation_energy_eV_per_atom": -1.472, "structure_is_from": "the Materials Project"}, {"formula": "PbS", "space_group": "Fm-3m", "share_of_atoms": 0.5, "formation_energy_eV_per_atom": -0.671, "structure_is_from": "the Materials Project"}], "energy_above_that_mixture_meV_per_atom": 48}, "structure": {"cell": {"a": 4.256, "c": 22.361}, "sites": [["Na", "3a", 0, 0, 0], ["Pb", "3a", 0, 0, 0.4699], ["S", "3a", 0, 0, 0.7385], ["I", "3a", 0, 0, 0.2438]], "relaxed_in": "r²SCAN+rVV10", "before_relaxation": {"source": "a calculated one from the Alexandria database", "space_group": "R3m", "cell": {"a": 4.314, "c": 22.701}, "sites": [["Na", "3a", 0, 0, 0], ["Pb", "3a", 0, 0, 0.4695], ["S", "3a", 0, 0, 0.739], ["I", "3a", 0, 0, 0.2426]]}}, "notes_on_the_results": {"notes": ["Through its 3 S and 3 I, Na shares edges with 6 Na and 6 Pb, and corners with 6 Pb. Through its 3 S and 3 I, Pb shares edges with 6 Na and 6 Pb, and corners with 6 Na.", "The formation energy is relative to bcc Na, fcc Pb, orthorhombic S₈ and solid I₂.", "No moments survive from a start with parallel spins.", "The band gap is indirect, from a point near k = (0.05, 0.08, 1.46) to the zone-boundary point k = (0, 0.5, 1). The least direct gap lies at the zone-boundary point k = (0, 0, 1.5). Here k is in the reciprocal axes of the conventional cell."], "on_the_method": {"known_error": "On compounds with a large volume per atom in our tests, it missed measured formation enthalpies by 0.06 eV per atom and volumes by 1.7% on average. Its competing phases and elements may have used any of our builds. Put on one zero, their energies agreed within 0.13 meV per atom in nine of ten, but about one magnetic run in fifty ended in another state."}}, "run_times": {"relaxation_and_ground_state": ["The learned potential PET-MAD, first guess at the structure, which DFT may not use (4 atoms): 9 s on 4 vCPUs (AMD EPYC).", "r²SCAN+rVV10 single point, 2 runs (4 atoms): 7 s (50 k-points) and 9 s (81 k-points, spin-polarised) on 4 vCPUs (Intel Xeon).", "r²SCAN+rVV10 relaxation, 2 runs (4 atoms): 14 s (81 k-points, 7 steps) and 14 s (392 k-points, 2 steps) on 4 vCPUs (Intel Xeon).", "r²SCAN+rVV10 single point with band energies, 3 runs (4 atoms, 81 k-points): from 9 s (bands at 34 k-points) to 13 s (bands at 69 k-points) on 4 vCPUs (Intel Xeon), summing to 32 s.", "r²SCAN+rVV10+SOC single point with band energies (4 atoms, 50 k-points, bands at 10 k-points): 12 s on 4 vCPUs (Intel Xeon).", "r²SCAN+rVV10+SOC single point with band energies (4 atoms, 50 k-points, with a search for the band edges over many further k-points): 8 s on 16 vCPUs (Intel Xeon).", "Together these used 8.6 vCPU-minutes."]}}